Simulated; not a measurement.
{"material": "amorphous Sm₁O₁.₀₉N₀.₂₇ on monolayer MoSe₂", "family": "amorphous insulators on monolayer channels", "design": {"channel": "MoSe2", "host": "Sm", "guest": null, "share": 0.2, "nitrogen": 0.2}, "what": "band alignment of amorphous Sm₁O₁.₀₉N₀.₂₇ and monolayer MoSe₂, as the mean of 16 stacks", "method": "A stack is periodic, with one perfect trigonal prismatic sheet of 12 formula units between the two faces of a film of the insulator. The film was melted and quenched alone by the learned potential PET-MAD, with every mass set to 25 u, and four hydrogens on each face, which extra anions balance (two H₂O in an oxide). Restraints kept it within 21 Å, the anions apart, and each hydrogen on an anion near its face. That potential, with D3's dispersion, laid the sheet on the film and set the stack's height. Then r²SCAN+rVV10 relaxed its atoms for up to about eight steps at Γ, and r²SCAN at one other k-point lined up the sheet and the film's middle by the potentials at their atoms. The insulator's edges are medians over 6 cells of the glass alone, which PET-MAD quenched and r²SCAN relaxed. They are from PBE0 with 1/ε∞ of exact exchange, in one snapshot of PET-MAD's zero-point and 300 K vibrations. The sheet is cut from the 2H crystal, as r²SCAN+rVV10 relaxes that. Its edges are the free sheet's in HSE06, each moved as spin–orbit coupling moves r²SCAN's. The code is our DFT code, but for the crystal, the spin–orbit shifts and the glass's ε∞, which are VASP's. The optical permittivity is from r²SCAN in VASP.", "check_against_measurements": {"summary": "This method failed its check, against 20 barriers for holes by photoemission on MoS₂ and WS₂ of one or more layers. A change of insulator was 1.31 eV off (root mean square), where 0.5 was allowed and predicting no change gives 1.28. The values were 1.0 eV off, and the worst, one each of TiO₂ and ZnO, 2.5 eV. Three changes of channel on silica were 0.95 eV off, against 0.57. Six conduction edges by internal photoemission were from 0.4 eV too low to 1.4 eV too high. These figures are from before hydrogen was tethered to the anions in the melt. The channel's gap, which the barrier for electrons subtracts, is unchecked, as are the density, the permittivity and the bonds.", "properties": {}}, "known_limit": "Where our DFT code holds a lanthanide's 4f shell in the core, it uses pslibrary's PAW files with an added f projector. That projector was set by agreement with VASP, so a repeat in VASP isn't wholly independent.", "caveats": ["The barriers rest on the dipoles of the film's faces, which the potential and the assumed amount of hydrogen set, and the standard errors leave that out. The potential feels no long-range field, and nothing keeps a film unpolarised. So a stack's barriers are for the film's middle, between faces whose own can differ by 2 eV. An insulator that is grown on a sheet may meet it quite differently, and its screening of the sheet's gap isn't included.", "A stack has a gap if r²SCAN gives it over 0.3 eV at its one k-point. The others are averaged in, and the mean is unsound if they are the majority.", "The learned potential treated Sm as Y. DFT has Sm with its 4f shell in the core, so the edges leave out any 4f levels.", "By our own rule, a cell is partly crystallised if its cations' strongest Bragg peak is over half a perfect crystal's. Glassy ones have 0.15 to 0.4 of it, and some lie between.", "The hybrid's gaps of these glasses can miss those of real films by about 2 eV either way. Silica's is 9.9 eV against a measured 8.9 (Afanas'ev and Stesmans, 2000).", "The quick quench leaves defects in some films, such as molecules of water, or silicon with under four anions."], "percent_of_stacks_with_a_gap": 31.25, "channel_gap_ev": 1.799, "values": {"electron_barrier_ev": null, "hole_barrier_ev": null, "insulator_gap_ev": 3.402, "density_g_cm3": 7.062, "optical_permittivity": 4.629}, "standard_errors_of_sampling": {"electron_barrier_ev": 0.079, "hole_barrier_ev": 0.079, "insulator_gap_ev": 0.065, "density_g_cm3": 0.034, "optical_permittivity": 0.025}, "standard_deviation_between_stacks_ev": 0.163, "with_the_glass_edges_from": {"r2scan": {"electron_barrier_ev": null, "hole_barrier_ev": null}, "hse06": {"electron_barrier_ev": null, "hole_barrier_ev": null}, "dielectric_dependent_pbe0_at_rest": {"electron_barrier_ev": null, "hole_barrier_ev": null}}, "partly_crystallised_but_counted_with_the_rest": {"stacks": "5 of 16", "cells_of_the_glass": "2 of 6"}, "estimate_for_four_sheets": {"how": "No such stack was calculated. Four free sheets' edges are placed by the potentials at their outermost sheet's atoms, in the monolayer's line-up. They are from a 6×6 k-mesh, which can widen the gap by about 0.1 eV.", "electron_barrier_ev": null, "hole_barrier_ev": null, "channel_gap_ev": 1.539}, "definitions": "The barrier for holes is the channel's valence edge less the insulator's, and that for electrons is the insulator's conduction edge less the channel's. By our own rule, the glass's valence edge passes over one filled level for every 20 anions, which in oxides usually puts it 0.2 to 0.7 eV under the highest, and with nitrogen can put it further. Its conduction edge passes over up to as many empty levels that are spread over fewer than ten atoms.", "notes_on_the_results": {"why_null": "Most of this design's stacks have no gap, so charge can cross their interfaces and pin the line-up. The mean barriers are left null, as are those of each stack with no gap."}, "run_times": ["r²SCAN and HSE06 on the channel in our DFT code, 2 runs (3 to 12 atoms): 10 to 58 s each on 16 vCPUs (AMD EPYC).", "melt, quench and vibrations of the glass with PET-MAD, 6 runs (97 atoms): 1,543 to 2,017 s each on 4 vCPUs (AMD EPYC).", "r²SCAN relaxation of the glass in our DFT code, 6 runs (97 atoms): 235 to 1,047 s each on 16 vCPUs (AMD EPYC, Intel Xeon).", "levels of the glass in our DFT code, once with HSE06 and twice with dielectric-dependent PBE0, 6 runs (97 atoms): 273 to 784 s each on 16 vCPUs (AMD EPYC, Intel Xeon).", "melt and quench of the film with PET-MAD, 16 runs (125 atoms): 688 to 2,457 s each on 4 vCPUs (AMD EPYC, Intel Xeon).", "relaxation of the sheet on the film with PET-MAD and D3, 16 runs (161 atoms): 268 to 718 s each on 4 vCPUs (AMD EPYC).", "r²SCAN+rVV10 relaxation of the stack in our DFT code, 16 runs (161 atoms): 120 to 409 s each on 16 vCPUs (AMD EPYC, Intel Xeon)."]}